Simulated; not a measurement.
{"step": "Mo((CH3)3CN)2Cl2* → Mo((CH3)3CN)Cl2* + (CH3)3CN*", "covered_by": "O*, 20 in the cell, or 11.4 a nm²", "face": "Mo(110)", "about": "Part of a network of reactions for the thermal atomic layer deposition of Mo on itself. The slab was cut from the crystal at rev-vdW-DF2's lattice (a = 3.149 Å), and is 6.7 Å thick, with its lowest 50% of atoms held. In rev-vdW-DF2's tests of this slab with Cl, CO and an adatom, a finer k-mesh than the energies' moved an energy of adsorption by up to 0.03 eV (1.5%), a wider cell (where the site was the same) by 0.02 eV (0.8%), and more held layers by 0.02 eV (0.9%), where the percentages are of those energies' mean size. ", "method": "Plane-wave PAW DFT in our DFT code. rev-vdW-DF2 made the structures and vibrations, from starts that learned potentials proposed, and r²SCAN+rVV10, optB88-vdW and RPBE are single points on those structures. optB88-vdW is close kin to rev-vdW-DF2, so their agreement shows little. RPBE has no dispersion, so it binds large fragments too weakly, to the slab and to each other. A star marks what is adsorbed. Energies are electronic, with no zero-point energy unless they say so. PET-MAD ran with D3 dispersion. The slab is Mo100, with its lowest 50 atoms held, in a cell of 1.75 nm² by 25 Å, with a dipole correction. Its k-mesh is 2×2 shifted for structures and 3×3 for energies, which are extrapolated from a Gaussian smearing of 0.2 eV. Each energy had a search for lower electronic states. rev-vdW-DF2's also tested for a magnet, and the other methods have spin only where it found one. In a bond or a structure the slab's atoms are marked (s) and the layer's (l), and z is from the slab's highest atom under the layer alone. Atoms count as bonded within 1.22 times the sum of their covalent radii plus 0.1 Å, and hollows of different stacking aren't told apart. Wavenumbers are with the slab held still, so by the reduced mass the stretch of a bond to one of its atoms is too low, by up to about half where that atom is much the lighter. The layer is held still too, so the stretch of a heavy atom's bond to one of its light atoms can be several times too low. The layer's copies are spectators, and whatever the equation names is added to them. Every structure has that same count, which stay whole on the slab but are arranged anew, and its energy is taken against the layer alone, as its own search arranged it, which needn't be the lowest way. What is added can squeeze the spectators into the rest of a small cell, which can cost more than on a wide face at this coverage. Only a metal atom that is added, bare or in a complex, may bond to spectators, and not if one of its ligands is their like. Any other bond to one counts as another species, and so as another step. Whether such a layer would form, or last at a process's temperature, isn't tested here. Each reactant and product is at its lowest found, in a cell of its own with the whole layer. But Mo((CH3)3CN)2Cl2* was sought by landing the free molecule, so a lower form may lie behind a barrier. A path may pass through such a form, and the values still count from the given one.", "the_layer_alone_in_rev-vdW-DF2": {"copies_by_their_bonds": {"O to 3 Mo": 16, "O to 4 Mo": 4}}, "search": "The learned potential PET-MAD began 18 scans and 40 guesses with the bonds half made, tried tops in 64 further arrangements of the spectators, and refined the lowest. A further search put DFT's top on the clean face among the spectators. DFT tried only the lowest few paths, and a lower one may exist. Moves between sites, of the spectators too, are taken to be faster than the step.", "known_errors": ["Against 15 barriers of small molecules on Ru, Rh, Ir and NiAl, derived from measurements (three are those of functionals that match molecular beams, one of them RPBE), the mean absolute error was 0.41 eV (46% of the mean size) in rev-vdW-DF2, 0.50 (55%) in r²SCAN+rVV10, 0.35 (39%) in optB88-vdW and 0.16 (18%) in RPBE. On average rev-vdW-DF2 put the 7 from the gas 0.56 eV (77%) too low, the 5 splittings on the surface 0.29 eV (31%) too low and the 3 recombinations 0.28 eV (22%) too high. In rev-vdW-DF2, 29 differences between them of over 0.2 eV (0.87 on average) were 58% off, and 86% had the right sign. So rev-vdW-DF2 missed our pass mark (0.2 eV and 25%, with differences under 50% off and 85% right in sign). RPBE met it. Trends between faces are barely tested. No measured case had a halogen, a precursor or a large ligand, or was on Mo or a silicide.", "In all 26 whole reactions that were checked against tabulated enthalpies (of metal halides, carbonyls and RuO₄), all four methods put the way from the gaseous precursor to the film too far uphill, by a mean 1.6 to 1.9 eV a molecule (47% to 57% of the mean size). Their spread doesn't show this error, and how it's shared among the steps is unknown.", "That check is of clean faces. Among spectators only two values were checked, water's binding among O on Ru and CO's barrier to burning among O on Rh (with 0.44 of a layer, against the measured 0.5), and the mean absolute error was 0.18 eV (20% of the mean size) in rev-vdW-DF2, 0.33 (37%) in r²SCAN+rVV10, 0.18 (21%) in optB88-vdW and 0.27 (30%) in RPBE. These are too few for a pass.", "A lower arrangement may exist. A fragment that is no step's reactant has seldom had such a start.", "Of 161 random states and tops on covered faces, a search twice as long from another seed found one lower by over 0.1 eV for 29 (18%), by 1.12 eV at most, and only a higher one for 25. It found one for 1 of the 2 that had none.", "In 14 random cases with no spin in the narrower cells, VASP's r²SCAN+rVV10 gave the saddles' heights over their two ends within 0.008 eV of this program's on average (1.0% of their mean size), and 0.04 eV at worst."], "outcome": "The top is a saddle that was converged on DFT's forces, with a negative curvature along its mode. DFT relaxations from its two sides gave the structures before and after it. Those could stop at 0.05 eV/Å, so either may be a shelf and no true minimum.", "top_above_the_reactants_eV": {"covered": {"rev-vdW-DF2": 0.94, "r²SCAN+rVV10": 1.08, "optB88-vdW": 0.81, "RPBE": 0.8, "range": "0.28 eV, 31% of their mean size (0.27 eV without RPBE)"}, "clean": {"rev-vdW-DF2": 0.43, "r²SCAN+rVV10": 0.47, "optB88-vdW": 0.45, "RPBE": 0.76}}, "top_above_the_free_molecule_eV": {"covered": {"rev-vdW-DF2": -1.08, "r²SCAN+rVV10": -1.59, "optB88-vdW": -1.21, "RPBE": 2.93, "range": "4.52 eV, 265% of their mean size (0.51 eV without RPBE)", "signs": "differ, but only by RPBE's"}, "clean": {"rev-vdW-DF2": -5.1, "r²SCAN+rVV10": -5.66, "optB88-vdW": -5.09, "RPBE": -1.57}}, "rise_of_the_top_from_the_clean_face_eV": {"rev-vdW-DF2": 4.02, "r²SCAN+rVV10": 4.06, "optB88-vdW": 3.87, "RPBE": 4.5, "range": "0.63 eV, 15% of their mean size (0.19 eV without RPBE)", "signs": "agree"}, "entrance": "PET-MAD pressed the molecule through the layer onto the slab and lifted it off in several ways, and DFT relaxed only the highest point of the lowest one or two, with the height of its centre held and springs that keep its bonds from stretching far, which can raise it. A point whose layer then moved by over 0.8 Å is passed over, so the easiest way in may be lower. It lay 3.4 Å from the slab, and at -0.63 eV against the free molecule in rev-vdW-DF2. So no clear barrier over the gas was seen, but the potential may hide one further in.", "rates": {"about": "By transition-state theory, at kT/h over the highest in free energy of the top and the two sides, with no tunnelling, diffusion or count of equivalent paths. Where two fragments meet, a constant is per site, and is to be multiplied by both coverages. The adsorbate's atoms vibrate harmonically on a rigid slab, with imaginary modes and those under 50 cm⁻¹ raised to that, which understates the entropy of what is loosely bound. They leave out the layer's own vibrations and the entropy of its arrangements. The products apart have no energy here, so no rise to them is counted.", "°C": [200, 300, 400], "forward": {"rev-vdW-DF2_zero_point_change_to_the_top_eV": -0.02, "rev-vdW-DF2_prefactor_over_the_top_at_300_°C_per_s": "2.1e+13", "log10_rate_constant_per_s": {"rev-vdW-DF2": [3.5, 5.3, 6.5], "r²SCAN+rVV10": [2.0, 4.0, 5.5], "optB88-vdW": [4.9, 6.4, 7.5], "RPBE": [5.1, 6.5, 7.6], "range": [3.1, 2.5, 2.1], "range_without_RPBE": [2.9, 2.4, 2.0]}}, "from_the_gas": {"about": "Of an ideal gas that is trapped at every collision, and then either leaves or takes this step, on 15 sites a nm². It assumes a free way to where the path begins, which may be a ready hole in the layer, so the real chance may be orders of magnitude lower.", "collisions_per_site_and_s_at_10_Pa": [4600.0, 4200.0, 3900.0], "log10_chance_per_collision_if_the_way_in_is_free": {"rev-vdW-DF2": [0.0, -0.8, -2.0], "r²SCAN+rVV10": [0.0, 0.0, 0.0], "optB88-vdW": [0.0, -0.1, -1.0], "RPBE": [-41.6, -36.0, -32.0], "range": [41.6, 36.0, 32.0], "range_without_RPBE": [0.0, 0.8, 2.0]}}}, "in_rev-vdW-DF2": {"apart": {"Mo((CH3)3CN)2Cl2*": "Mo to 3 Mo; N to 2 Mo (×2); Cl to 2 Mo; Cl to 3 Mo"}, "along_the_path": {"before": {"eV_against_the_top_on_the_structures_mesh": -0.47, "parting_Mo1–N15_Å": 2.07, "bonded": "Mo to 5 Mo; N to 2 Mo; N to 1 Mo; Cl to 2 Mo"}, "top": {"eV_against_the_top_on_the_structures_mesh": 0.0, "parting_Mo1–N15_Å": 2.84, "bonded": "Mo to 5 Mo; N to 3 Mo; N to 1 Mo; Cl to 2 Mo"}, "after": {"eV_against_the_top_on_the_structures_mesh": -0.65, "parting_Mo1–N15_Å": 4.1, "bonded": "Mo to 3 Mo; N to 3 Mo; N to 1 Mo; Cl to 3 Mo"}}, "at_the_top": {"bonds_to_the_slab_Å": {"Mo1–Mo(s)": [2.38, 3.01, 3.16, 3.37, 3.41], "N15–Mo(s)": [2.15, 2.15, 2.25], "N29–Mo(s)": [2.15], "Cl31–Mo(s)": [2.5, 2.53]}, "own_bonds_Å": {"C2–C6": 1.53, "C6–C7": 1.53, "C6–C11": 1.53, "C6–N15": 1.55, "C16–C20": 1.54, "C20–C21": 1.54, "C20–C25": 1.54, "Mo1–N29": 1.86, "C20–N29": 1.5, "Mo1–Cl30": 2.32, "Mo1–Cl31": 2.56}, "bader_charge_e": -1.05, "bader_charges_e": {"Mo1": 1.19, "C2": 0.02, "C6": 0.28, "C7": 0.02, "C11": 0.01, "N15": -1.14, "C16": 0.01, "C20": 0.31, "C21": 0.02, "C25": 0.02, "N29": -1.03, "Cl30": -0.48, "Cl31": -0.48}, "work_function_eV": {"the_layer_alone": 6.07, "with_it": 5.15}, "wavenumbers_cm-1": "90i 60 77 85 91 98 114 127 132 147 177 183 197 217 221 238 243 250 260 271 277 289 302 314 344 379 381 393 402 405 433 449 496 511 523 563 639 711 776 802 885 893 895 899 906 924 930 996 1004 1009 1010 1129 1140 1184 1185 1189 1195 1337 1342 1348 1355 1373 1384 1402 1417 1422 1428 1435 1437 1443 1445 1454 1456 1465 1470 2850 2951 2952 2959 2965 2973 2979 3016 3017 3029 3034 3036 3043 3045 3054 3060 3064 3083", "to_the_nearest_spectators_Å": ["H26–O(l) 2.15", "H4–O(l) 2.31", "H22–O(l) 2.52"], "structure_Å": "Mo1 0.00 0.00 2.05; C2 -3.14 3.43 3.47; H3 -2.53 4.34 3.34; H4 -4.06 3.52 2.88; H5 -3.43 3.36 4.52; C6 -2.35 2.16 3.13; C7 -1.15 2.16 4.09; H8 -1.53 2.18 5.12; H9 -0.52 1.25 4.03; H10 -0.50 3.04 3.95; C11 -3.24 0.96 3.47; H12 -2.80 0.02 3.11; H13 -4.24 1.05 3.04; H14 -3.34 0.89 4.57; N15 -1.90 2.07 1.65; C16 -0.91 -1.49 4.81; H17 0.15 -1.21 4.82; H18 -1.10 -2.10 5.70; H19 -1.53 -0.60 4.89; C20 -1.27 -2.33 3.57; C21 -0.39 -3.59 3.56; H22 -0.74 -4.32 2.82; H23 0.66 -3.35 3.37; H24 -0.46 -4.08 4.55; C25 -2.76 -2.72 3.69; H26 -3.05 -3.49 2.97; H27 -2.92 -3.12 4.70; H28 -3.42 -1.85 3.56; N29 -0.96 -1.57 2.31; Cl30 1.98 -0.66 3.07; Cl31 1.09 2.32 2.15; Mo(s) -1.43 -1.94 0.25; Mo(s) -2.41 0.66 0.12; Mo(s) -0.45 2.86 0.26; Mo(s) 1.31 -2.19 -0.15; Mo(s) 0.48 0.31 -0.26; Mo(s) -3.19 3.12 0.13; Mo(s) 2.32 2.78 -0.01; O(l) -2.34 -3.68 0.95; O(l) -5.29 4.12 1.02; O(l) 0.78 -5.39 1.12"}}, "notes": ["In RPBE the reactant lies above the free molecule at this structure, so barriers and rates from that state mean little there."], "doubts": ["Some of these results are doubtful; see the notes after them."], "notes_on_the_results": {"doubts": ["On PET-MAD 10 of 56 starts of Mo((CH3)3CN)2Cl2* broke up, so it may split where it reaches the slab, as most of those starts put it in a ready hole in the layer. Its state is only the lowest that stayed whole.", "In rev-vdW-DF2 1 of 5 starts of Mo((CH3)3CN)2Cl2* on the clean face didn't stay as they were. The lowest of those became Mo((CH3)3CN)2Cl* + Cl*, 0.01 eV below the given state, which may be short-lived.", "On PET-MAD 58 of 112 starts of Mo((CH3)3CN)2Cl2* on the clean face broke up, so it may split as it lands. Its state is only the lowest that stayed whole."]}, "run_times": ["a search for a fragment's layers with the learned potential PET-MAD (137 atoms): 3,365 s on 16 vCPUs (AMD EPYC).", "anneals by molecular dynamics, and relaxations with a learned potential, and not DFT (120 atoms): 127 s on one shared H100.", "relaxations with a learned potential, and not DFT (120 atoms): 2 s on one shared H100.", "rev-vdW-DF2 relaxation of a slab in our DFT code, 5 runs (120 atoms): 97 to 181 s each on 16 vCPUs (AMD EPYC).", "rev-vdW-DF2 single point on a slab in our DFT code, with a search for lower electronic states, 3 runs (120 atoms): 42 to 709 s each on 16 vCPUs (AMD EPYC).", "a search for a fragment's poses with the learned potential PET-MAD (131 atoms): 2,173 s on 16 vCPUs (AMD EPYC).", "a search for a step's saddles with the learned potential PET-MAD, 3 runs (131 to 151 atoms): 1,515 to 3,665 s each on 16 vCPUs (AMD EPYC).", "a search for a fragment's poses among spectators with the learned potential PET-MAD (151 atoms): 2,080 s on 16 vCPUs (Intel Xeon).", "rev-vdW-DF2 search for a saddle and its ends in our DFT code, with the learned potential PET-MAD choosing the steps, 3 runs (151 atoms): 1,334 to 4,038 s each on 16 vCPUs (AMD EPYC, Intel Xeon).", "r²SCAN+rVV10 single point on a slab in our DFT code, with a search for lower electronic states, 2 runs (120 to 151 atoms): 326 to 637 s each on 16 vCPUs (AMD EPYC, Intel Xeon).", "optB88-vdW single point on a slab in our DFT code, with a search for lower electronic states, 2 runs (120 to 151 atoms): 104 to 159 s each on 16 vCPUs (AMD EPYC).", "RPBE single point on a slab in our DFT code, with a search for lower electronic states, 2 runs (120 to 151 atoms): 114 to 224 s each on 16 vCPUs (AMD EPYC, Intel Xeon).", "a run of our DFT code that needed more memory (151 atoms): 666 s on 16 vCPUs (Intel Xeon).", "rev-vdW-DF2 single point on a slab in our DFT code, with a search for lower electronic states (151 atoms): 407 s on 32 vCPUs (AMD EPYC).", "rev-vdW-DF2 force constants of an adsorbate by finite differences in our DFT code, 6 runs (151 atoms): 1,091 to 3,996 s each on 16 vCPUs (AMD EPYC, Intel Xeon)."]}